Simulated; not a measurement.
{"formula": "AuSCl5", "space_group": "P2_1/c", "property": "electric field gradients and quadrupole couplings", "method": {"name": "r²SCAN+rVV10", "program": "dft", "known_error": "These runs use's own PAW data, which differ from the ground state's."}, "notes": ["The gradients are for atoms at rest. Vzz is the tensor's principal value of largest size. A coupling is the size of eQVzz/h, for the isotope's tabulated quadrupole moment Q (Stone, IAEA, INDC(NDS)-0833, 2021). A site's number counts its element's sites in the structure's order.", "Spin–orbit coupling is left out, which can move the gradients at and beside Au. In our tests it moved some heavy elements' by next to nothing, and Bi's in Bi₂Se₃ by over half.", "The remaining notes are on the crystal's structure and ground state.", "In a crystal of molecules, the gap in r²SCAN+rVV10 was typically 35 to 45% narrower than by G₀W₀ in our tests."], "caution": "Some of these results are doubtful; see the notes after them.", "structure": {"cell": {"a": 8, "b": 8.081, "c": 12.798, "beta": 116.1}, "sites": [["Au", "4e", 0.0896, 0.1739, 0.1554], ["S", "4e", 0.236, 0.2273, 0.0354], ["Cl", "4e", 0.0761, 0.617, 0.2399], ["Cl", "4e", 0.179, 0.6514, 0.5186], ["Cl", "4e", 0.2468, 0.024, 0.5457], ["Cl", "4e", 0.3559, 0.2096, 0.323], ["Cl", "4e", 0.506, 0.1667, 0.1209]], "relaxed_in": "r²SCAN+rVV10", "starting_structure": "a measured one from the Crystallography Open Database"}, "values": {"sites": {"Au": {"Vzz_1e21_V_per_m2": 8.85, "asymmetry": 0.8, "Vzz_axis": "at 89° to its shortest bond (to Cl)", "isotope": "197Au", "quadrupole_coupling_size_MHz": 117, "highest_NQR_line_MHz": 64.6}, "S": {"Vzz_1e21_V_per_m2": -22.4, "asymmetry": 0.5, "isotope": "33S", "quadrupole_coupling_size_MHz": 37.6, "highest_NQR_line_MHz": 19.6}, "Cl1": {"Vzz_1e21_V_per_m2": 27.8, "asymmetry": 0.06, "isotope": "35Cl", "quadrupole_coupling_size_MHz": 54.9, "highest_NQR_line_MHz": 27.5}, "Cl2": {"Vzz_1e21_V_per_m2": 24.9, "asymmetry": 0.29, "isotope": "35Cl", "quadrupole_coupling_size_MHz": 49.1, "highest_NQR_line_MHz": 24.9}, "Cl3": {"Vzz_1e21_V_per_m2": 41.0, "asymmetry": 0.08, "isotope": "35Cl", "quadrupole_coupling_size_MHz": 81.1, "highest_NQR_line_MHz": 40.6}, "Cl4": {"Vzz_1e21_V_per_m2": 31.0, "asymmetry": 0.03, "isotope": "35Cl", "quadrupole_coupling_size_MHz": 61.2, "highest_NQR_line_MHz": 30.6}, "Cl5": {"Vzz_1e21_V_per_m2": 42.0, "asymmetry": 0.07, "isotope": "35Cl", "quadrupole_coupling_size_MHz": 83.1, "highest_NQR_line_MHz": 41.6}}}, "ground_state": {"method": "r²SCAN+rVV10", "program": "dft", "energy_above_hull_meV_per_atom": 0, "magnetic_order": "none"}, "notes_on_the_results": {"notes": ["By Löwdin's projections in the DFT code, Au's d orbitals hold 9.27 electrons, and dxy + dx²−y² − (dxz + dyz)/2 − dz² is −0.54, with z along the axis of Vzz. These counts move charge from anions to cations, so they compare only between sites with like neighbours, and to about 0.03 electron. A positive imbalance makes Vzz more positive, but uneven p orbitals, which aren't counted, often outweigh it.", "The gradient at Au is less sure than the known error says. Those of linear gold(I) were 11 to 38% too small, and those of square-planar gold(III) up to 1.9 mm/s off, most of all where the measured one is near zero.", "Where the asymmetry is near 1, Vzz's sign and axis say little."]}, "run_times": {"this_property": ["r²SCAN+rVV10 single point with electric field gradients (28 atoms, 60 k-points): 50 s on 4 vCPUs (Intel Xeon).", "r²SCAN+rVV10 single point (28 atoms, 60 k-points): 32 s on 16 vCPUs (Intel Xeon).", "Together these used 12 vCPU-minutes."]}}